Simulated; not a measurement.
{"film": "amorphous In–Zn oxide (In:Zn = 1:2)", "defect": "one H in an oxygen vacancy", "method": "Plane-wave PAW DFT in VASP 6.6.1, with the potentials In_d, Ga_d_GW, Zn, O and H, at 450 eV, in a periodic amorphous cell of about 72 metal atoms, made self-consistent at the one k-point (¼, ¼, ¼). Each run begins with a rough one in PBEsol, which in a charged cell gives a BRMIX warning, as it starts from neutral atoms. Every run is a single point at a structure that r²SCAN relaxed in our DFT code, in a cell that a learned potential had quenched. A defect's structure is a minimum from a search about one site. It needn't be the lowest there, nor its charge the stable one. The cell has one defect for about 100 O, and a uniform background cancels any charge. Its O are matched to the perfect film's by the least movement, which also names any vacant site, and a distance from the defect is from the nearest of that site and its H. r²SCAN and LAK are meta-GGAs, and HSE06 is a screened hybrid. A shift is a core electron's binding energy, as XPS sees it, less its element's mean in the perfect cell. An initial-state shift has no hole, and is that of the depth of r²SCAN's 1s level, for the metals too. A shift with the hole comes from the cost in total energy of taking an electron from one atom's O 1s, In 3d, Ga 2p or Zn 2p shell and out of the cell, while the valence electrons relax, without spin, and the atoms and the other core electrons are held. That cost less the 1s level's depth is set against its mean over eight O, or two atoms of that metal, drawn at random from the perfect cell, and the difference is added to the initial-state shift. A defect's cell is aligned with the perfect one on the levels of the half of the atoms that lie furthest from the defect. The atoms described are any hydroxyl's O, the nearest metal to any H on metal and, where electrons are trapped, the nearby metal or pair of metals whose spheres gain most s electrons in r²SCAN. Beside an H, those must also match the metals that hold the electrons in our DFT code. If that leaves no O or no metal, the most changed one is added, which is that within 4 Å whose 1s level the defect moves most, up or down. In, Ga and Zn count as bonded to O within 2.65, 2.35 and 2.5 Å, and to H within 2.45, 2.2 and 2.25, and H to O within 1.3.", "film's_making": "The film is modelled by 7 cubic, periodic and stoichiometric cells of 156 atoms, with no surface and no hydrogen of their own. A learned potential cooled each from a melt, at 10 K/ps from 1,900 to 700 K, at no pressure. 1 more of this film's cells was dropped for beginning to crystallise. r²SCAN relaxed the cells to zero pressure, though a cube keeps a shear stress of about 1 GPa, and aged them: it put a vacancy (neutral, and +2) or a proton at each O, or a hydride beside each metal atom, relaxed, undid that and relaxed again, and kept any form that was over 0.04 eV lower with no O–O or metal–metal bond. A wider search can still find lower ones. A sputtered or ALD film isn't made so, and its structure may differ.", "known_errors": "An initial-state shift can have the wrong sign beside a defect: in our first 450 or so defects, r²SCAN's hole added 0.4 to 1.0 eV at a hydroxyl, and took 0.3 to 1.0 eV from a metal with trapped electrons, 0.2 ± 0.1 from a hydride's metal and 0.1 ± 0.2 from an O beside a vacancy. Beside a charged defect that was alone, with no free carriers, the shifts would be roughly 0.2 eV higher for each positive charge and lower for each negative one, which can be 100% of them, and that isn't added. The few drawn atoms leave the zero of the shifts with a hole unsure by about 0.04 eV, or 8% of a shift of 0.5 eV. In five defects' cells, a cutoff of 600 eV or four k-points moved r²SCAN's shifts by at most 0.01 eV, or 2% of their mean size. Between gases, such shifts were within about 5% of those of PySCF with all electrons, though each metal had only two or three gases. No larger cell was tried, and no second code has repeated a film.", "lab_check": "Against hydroxyls' measured O 1s shifts in eight crystalline hydroxides and oxyhydroxides, r²SCAN's were 14% (0.16 eV) off on average, mostly too small, which passes our bar of 25%. LAK's and HSE06's were 12% off. In amorphous InGaZnO₄, ZnGa₂O₄ and ZnAl₂O₄, seven separations of O 1s from a metal's line, less the same in that metal's own oxide, were 92% (0.23 eV) off in r²SCAN, which misses that bar, though the sources themselves scatter by 0.1 to 0.3 eV. The shifts of metal–metal bonds in GaSe and InSe had the right sign and were 33% too small, but are too few for a test. No shift at a vacancy or a hydride was checked.", "series": "XPS shifts: single H atoms in oxygen vacancies in amorphous In–Zn oxide (In:Zn = 1:2)", "cell": {"name": "cell 7, site 108", "atoms_with_no_defect": "In24 Zn48 O84", "side_Å": 12.44, "film's_density_g/cm³": 6.17}, "charge": "−1", "hydrogen_is": "H on metal", "metals_about_the_vacant_site_in_the_perfect_film": "Zn4", "atoms_within_4_Å_of_the_defect_or_described_below,_by_their_numbers_in_this_cell,_xyz_in_Å": "the vacant site: 1.26 -0.38 1.30; H 155: 0.00 0.00 0.00; Zn 68: 1.00 -0.73 -1.00; Zn 35: -0.73 1.30 -0.89; Zn 41: 0.98 -1.47 2.63; Zn 30: 2.78 0.23 1.88; Zn 31: -0.22 0.59 2.09; O 105: -1.35 1.74 1.01; O 98: -0.46 -1.25 -2.28; O 149: -1.01 -1.07 2.85; Zn 54: -1.79 -2.05 -1.05; O 141: 1.97 0.52 -2.14; O 146: 0.52 2.76 -1.03; O 79: 3.14 2.01 1.13; O 82: 4.28 -1.07 1.45; Zn 48: 1.03 -3.45 0.45; O 102: -0.95 -3.03 0.34; O 140: 2.85 0.99 3.73; O 127: 1.75 -2.53 -1.06; O 76: -2.61 1.22 -1.50; Zn 62: 1.18 0.52 4.49; O 113: 0.86 -3.50 2.44; O 151: -3.23 -1.01 -0.04; O 89: 1.50 -1.58 4.56; In 4: 2.58 2.30 -0.83; O 85: -0.24 1.78 3.75; In 15: -3.39 1.09 0.61; Zn 27: -1.32 -3.10 2.36", "about_this_form": ["In r²SCAN this form's highest filled level lies over the conduction edge or within 0.3 eV of it, so in a larger cell the band may take its electrons.", "Its H is bonded as at charge +1, and metals nearby trap the two further electrons. Except in Ga-rich films with no In, such forms nearly always lie over their site's form at +1 in HSE06, even with the Fermi level at the conduction edge."], "atoms": [{"line": "O 1s of atom 98", "is": "the most changed O within 4 Å", "neighbours_(and_how_many_O_each_metal_has)": "Zn at 1.98 Å (4 O), Zn at 2.01 Å (3 O), In at 2.14 Å (6 O), In at 2.15 Å (6 O)", "from_the_defect_Å": 2.64, "in_the_perfect_film": "Zn at 1.96 Å (4 O), Zn at 2.03 Å (4 O), Zn at 2.08 Å (5 O), In at 2.42 Å (6 O), In at 2.46 Å (6 O)", "moved_from_there_Å": 0.61, "initial-state_shift_in_r²SCAN_eV": -0.14, "of_which_the_change_from_the_perfect_film_eV": -0.31, "shift_with_the_hole_eV": {"r²SCAN": -0.09, "LAK": -0.1, "HSE06": -0.09}}, {"line": "Zn 2p of atom 68", "is": "the nearest metal to an H on metal", "neighbours": "O at 1.95, 1.95 and 2.01 Å; H at 1.60 Å; nearest metal Zn at 2.67 Å", "from_the_defect_Å": 1.6, "in_the_perfect_film": "O at 1.93, 1.98, 2.01 and 2.03 Å; nearest metal Zn at 2.82 Å", "moved_from_there_Å": 0.45, "initial-state_shift_in_r²SCAN_eV": 0.75, "of_which_the_change_from_the_perfect_film_eV": 0.41, "shift_with_the_hole_eV": {"r²SCAN": 0.33, "LAK": 0.29, "HSE06": 0.3}}, {"line": "Zn 2p of atom 41", "is": "a metal with a share of the trapped electrons", "neighbours": "O at 2.01, 2.04 and 2.04 Å; nearest metal Zn at 2.45 Å", "from_the_defect_Å": 1.74, "in_the_perfect_film": "O at 1.95, 1.96, 1.97 and 1.99 Å; nearest metal Zn at 2.60 Å", "moved_from_there_Å": 0.31, "s_electrons_gained_in_r²SCAN": 0.08, "initial-state_shift_in_r²SCAN_eV": 0.78, "of_which_the_change_from_the_perfect_film_eV": 0.69, "shift_with_the_hole_eV": {"r²SCAN": -0.04, "LAK": -0.1, "HSE06": -0.13}}], "other_atoms_within_4_Å": {"columns": "the atom (and its neighbours), its distance from the defect in Å, its initial-state shift in r²SCAN, and the change in that from the perfect film, in eV", "rows": ["Zn 35 (3 O and 1 H, was 5 O) 1.73 0.61 0.39", "Zn 30 (3 O, was 4 O) 1.75 0.22 0.66", "Zn 31 (3 O and 1 H, was 4 O) 1.94 0.65 0.69", "O 105 (In2Zn2) 2.42 0.14 0.04", "O 149 (Zn4) 2.83 -0.45 -0.04", "Zn 54 (4 O) 2.92 0.03 0.08", "O 141 (In2Zn2) 2.96 0.25 -0.05", "O 146 (InZn2, was In2Zn2) 3.00 -0.04 -0.20", "O 79 (InZn2, was InZn3) 3.06 -0.42 -0.10", "O 82 (In2Zn) 3.11 -0.15 -0.06", "Zn 48 (4 O) 3.18 0.08 0.01", "O 102 (InZn3) 3.19 -0.47 -0.10", "O 140 (Zn4) 3.22 -0.23 -0.19", "O 127 (InZn3) 3.23 0.28 -0.06", "O 76 (In2Zn2) 3.24 0.26 0.23", "Zn 62 (4 O) 3.32 0.05 -0.02", "O 113 (InZn4) 3.35 0.20 0.06", "O 151 (In2Zn2) 3.39 -0.01 -0.01", "O 89 (InZn3) 3.48 -0.25 -0.23", "In 4 (6 O) 3.56 -0.03 -0.07", "O 85 (InZn3) 3.59 0.17 -0.10", "In 15 (6 O) 3.61 0.00 0.18", "Zn 27 (5 O) 3.90 -0.36 -0.19"]}, "initial-state_shifts_in_r²SCAN_of_the_cell's_83_O": {"mean_change_from_the_perfect_film_of_the_15_within_4_Å_eV": -0.07, "greatest_eV": {"here": 0.6, "at_the_same_sites_in_the_perfect_film": 0.58}, "number_over_+0.8_eV": {"here": 0, "at_the_same_sites_in_the_perfect_film": 0}}, "rough_addition_to_the_shifts_beside_the_defect_if_it_were_alone,_with_no_background_or_free_carriers,_as_a_point_charge_in_the_film's_calculated_static_permittivity_eV": -0.19, "mean_seconds_for_one_hole_on_16_vCPUs,_with_the_last_two_starting_from_r²SCAN's_orbitals": {"the start in PBEsol": 213, "r²SCAN": 404, "LAK": 520, "HSE06": 2162}, "run_times": ["r²SCAN ground state, with core levels and field gradients, in VASP, 2 runs (156 atoms): 590 to 598 s each on 16 vCPUs (AMD EPYC).", "single points with a core hole in r²SCAN, then LAK, then HSE06, in VASP, 3 runs (156 atoms): 2,818 to 3,758 s each on 16 vCPUs (AMD EPYC, Intel Xeon).", "LAK ground state, with core levels and field gradients, in VASP (156 atoms): 278 s on 16 vCPUs (AMD EPYC).", "HSE06 ground state, with core levels and field gradients, in VASP (156 atoms): 1,805 s on 16 vCPUs (AMD EPYC)."]}